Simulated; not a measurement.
{"formula": "AgC6F5", "space_group": "Cmcm", "property": "point defect", "of": {"defect": "interstitial H"}, "method": {"name": "HSE06 supercell at one k-point, with the atoms held where r²SCAN+rVV10 left them after a search in PBEsol, and corrected for its size", "program": "VASP 6.6.1, with our DFT code for the band gap and the permittivities, and pydefect 0.10.1 for the correction", "known_error": "Hydrogen's levels were 0.09 eV from measured ones on average in eight semiconductors, though in wide gaps it came out deep where a shallow state is also seen."}, "notes": ["Charges from +1 to −1 were calculated, in a supercell of 96 atoms whose images lie 11.0 Å apart. There, at one mean-value k-point, away from Γ, VASP relaxed 13 defect structures with PBEsol, and then, with r²SCAN+rVV10, the best at each charge that the defect held. A relaxation stops, often at its first step in the second functional, once it is predicted to gain under 4 meV more in the first or 8 meV in the second, and that gain is counted. One that runs out of steps may have up to 50 meV left. The size correction (after Kumagai and Oba) uses a static permittivity of 3.0 to 4.1 by axis.", "Only its likeliest places were calculated, so a lower one may have been missed. Only the nearest neighbours are listed, so longer bonds may be left out.", "The remaining notes are on the crystal's structure and ground state.", "r²SCAN+rVV10 puts Cu's and Ag's filled d levels too high, so such a compound's gap is typically 1 to 2 eV too narrow, and can close."], "caution": "Some of these results are doubtful; see the notes after them.", "structure": {"cell": {"a": 9.677, "b": 11.279, "c": 5.517}, "sites": [["Ag", "4a", 0, 0, 0], ["C", "4c", 0, 0.1503, 0.25], ["C", "4c", 0, 0.4008, 0.25], ["C", "8g", 0.1216, 0.2168, 0.25], ["C", "8g", 0.1239, 0.3393, 0.25], ["F", "4c", 0, 0.5186, 0.25], ["F", "8g", 0.2429, 0.3996, 0.25], ["F", "8g", 0.245, 0.1619, 0.25]], "relaxed_in": "r²SCAN+rVV10", "starting_structure": "a measured one from the Crystallography Open Database"}, "values": {"host_band_gap_eV": 4.0, "stable_charges": [1, 0, -1], "transition_levels": [{"charges": "+1/0", "above_valence_band_eV": 0.22, "below_conduction_band_eV": 3.77}, {"charges": "0/-1", "above_valence_band_eV": 2.61, "below_conduction_band_eV": 1.38}]}, "ground_state": {"method": "r²SCAN+rVV10", "program": "our DFT code", "energy_above_hull_meV_per_atom": 391, "magnetic_order": "none"}, "notes_on_the_results": {"notes": ["VASP then ran HSE06 on three of the defect's structures and on the perfect cell, with the atoms held. Those are the states that were stable in r²SCAN or might become so, and the hybrid hasn't tested any other charge. The valence-band top is the perfect cell's highest level, moved by r²SCAN's step from its k-point to the true top, and the gap of 4.0 eV is HSE06's by our DFT code.", "As the Fermi level rises through the gap, the defect's charge goes from +1 to 0, then −1. (+1/0) lies 0.22 eV above the valence-band top and 3.77 eV below the conduction-band bottom. (0/−1) lies 2.61 eV above the valence-band top and 1.38 eV below the conduction-band bottom.", "Counting from the valence-band top, the study from r²SCAN+rVV10's energies, in the same gap, has (+1/0) at 0.46 eV; (0/−1) at 2.45 eV.", "At a charge of +1, it has 2 Ag at 1.70 Å. At a charge of 0, with one unpaired electron and 56% of the atoms' spin on three C, it has 1 C at 1.10 Å. At a charge of −1, it has 1 C at 1.08 Å.", "HSE06 often makes so wide a gap too narrow, by a few tenths of an eV or, in the widest, by over 2 eV, so levels may lie further from one edge or both than is given, and one just inside the true gap may be missed."]}, "run_times": {"this_property": ["Our DFT code, r²SCAN single point, 2 runs (24 atoms): 12 s (32 k-points) and 21 s (128 k-points) on 4 vCPUs (AMD EPYC).", "Our DFT code, r²SCAN single point with band energies (24 atoms, 32 k-points, bands at 56 k-points): 11 s on 16 vCPUs (AMD EPYC).", "Our DFT code, r²SCAN single point with band energies, 2 runs (24 atoms, 32 k-points): 14 s (bands at 15 k-points) and 16 s (bands at 21 k-points) on 4 vCPUs (AMD EPYC).", "Our DFT code, HSE06 single point with band energies (24 atoms, 16 k-points, bands at 2 k-points): 45 s on 16 vCPUs (AMD EPYC).", "Our DFT code, r²SCAN single point with band energies (24 atoms, 64 k-points, bands at 4 k-points): 19 s on 4 vCPUs (AMD EPYC).", "Our DFT code, r²SCAN DFPT Γ-point phonons, permittivity and Born charges with their ground state (24 atoms, 32 k-points, further k-points of its own for the field's response): 47 s on 16 vCPUs (AMD EPYC).", "pydefect, finite-size charge corrections, 15 runs: 2 to 3 s each on 4 vCPUs (AMD EPYC), summing to 31 s.", "Its runs, timed or not, include those on the perfect crystal, and the semilocal search for the defect's structures."]}}